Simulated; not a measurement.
{"formula": "Sr2CuAuAs2", "space_group": "P-6m2", "property": "Bader charges", "method": {"name": "r²SCAN, with Bader's analysis of the density", "program": "our DFT code", "known_error": "In our tests on over 100 crystals, our DFT code's and VASP's mean charges of an element differed by 0.01 e in the median, and by about 0.3 e at most, in perchlorates, where our DFT code's match a calculation with all the electrons."}, "notes": ["Sites are numbered by element in the order of the structure's list, and are given only where an element's atoms differ by 0.05 e or more.", "A Bader charge is not an oxidation state: in a salt it's usually smaller, and in an alloy it also counts how the atoms share the space.", "Our own script averages the atoms' charges, and gives any maximum of the density on a bond between two like atoms of a non-metal or metalloid to those atoms.", "Electrons between the atoms, as in an electride, count as an atom's unless the density has a maximum there.", "The values leave out spin–orbit coupling."], "structure": {"cell": {"a": 4.388, "c": 8.526}, "sites": [["Sr", "2g", 0, 0, 0.2473], ["Cu", "1c", "1/3", "2/3", 0], ["Au", "1f", "2/3", "1/3", 0.5], ["As", "1d", "1/3", "2/3", 0.5], ["As", "1e", "2/3", "1/3", 0]], "relaxed_in": "r²SCAN", "starting_structure": "a calculated one from the Open Quantum Materials Database"}, "values": {"mean_charges_e": {"Sr": 1.45, "Cu": -0.11, "Au": -0.72, "As": -1.03}, "charges_of_unlike_sites_e": {"As1": -0.75, "As2": -1.32}, "mean_basin_volumes_Å3": {"Sr": 18.9, "Cu": 19.3, "Au": 26.9, "As": 29.1}}, "ground_state": {"method": "r²SCAN", "program": "our DFT code", "energy_above_hull_meV_per_atom": 21, "magnetic_order": "none"}, "run_times": {"this_property": ["Our DFT code, r²SCAN single point with Bader charges (6 atoms, 726 k-points): 20 s on 4 vCPUs (AMD EPYC)."]}}